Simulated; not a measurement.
{"formula": "K3NpS4", "space_group": "P2/c", "property": "magnetic ground state among collinear orders", "method": {"name": "r²SCAN+rVV10", "program": "dft", "known_error": "On compounds of Ce, Yb and the actinides in our tests, it told rightly whether a magnet has a net moment or is an antiferromagnet in 29 of 41, and gave moments to 30 of 43 that have no magnetic order."}, "notes": ["The moments are spins alone, and a site's is that within a sphere whose radius is about 0.4 of its atom's shortest bond.", "A label such as S1 counts that element's sites, in the structure's order.", "The values with spin–orbit coupling rest on a further run, with no atom moved and the spins started along c. All the others leave it out. A small change in an actinide's spin doesn't show that the coupling matters little.", "A partly filled 5f shell has several states in r²SCAN, and a calculation can end in one that is up to 0.1 eV per atom above the lowest, with another gap and another ranking of the magnetic orders.", "The moments on neptunium are the spins alone, without the orbital moment, which opposes the spin and is usually as large or larger. The real moments on neptunium, and their order, may be quite different, or they may vanish.", "r²SCAN puts the filled 5f levels of neptunium too high and the empty ones too low, so the real gap may be much wider than r²SCAN's."], "caution": "Some of these results are doubtful; see the notes after them.", "structure": {"cell": {"a": 7.688, "b": 8.676, "c": 7.122, "beta": 109.63}, "sites": [["K", "2e", 0, 0.1151, 0.25], ["K", "2e", 0, 0.6136, 0.25], ["K", "2f", 0.5, 0.3857, 0.25], ["Np", "2f", 0.5, 0.8795, 0.25], ["S", "4g", 0.2799, 0.3258, 0.5431], ["S", "4g", 0.3076, 0.1009, 1]], "relaxed_in": "r²SCAN+rVV10", "starting_structure": "a calculated one from the Alexandria database"}, "values": {"magnetic_order": "antiferromagnetic", "kind_of_order_is_decided_in_this_method": false, "net_moment_μB_per_formula_unit": 0.0, "site_moments_μB": {"Np": [2.41, -2.41], "S1": [0.12, -0.12], "S2": [0.15, -0.15]}, "with_spin_orbit": {"sizes_of_spin_moments_μB": {"Np": 2.21, "S": 0.12}}, "without_it_on_the_same_k_points": {"sizes_of_spin_moments_μB": {"Np": 2.41, "S": 0.14}}}, "ground_state": {"method": "r²SCAN+rVV10", "program": "dft", "energy_above_hull_meV_per_atom": 44}, "notes_on_the_results": {"notes": ["By their coarse meshes of k-points, the list's energies can be several meV off.", "The magnetic order is undecided, since the lowest states are too close to rank with confidence. One of them has a net moment of 2.0 μB per formula unit, and the values are for another. Spins are parallel out to 7.49 Å, and opposed in all of the Np–Np pairs at 7.60 Å and in all at 7.69 Å. The spins form alternating (100) layers, 7.2 Å apart.", "This is the lowest state found from 11 collinear starts. The list's distances and energies, per Np, are from rougher runs with fewer k-points, on the structure relaxed from parallel spins. With the full k-points, and relaxed only where that promised a gain, this state lies 0.4 meV per Np below parallel spins. Relaxing this order promised next to no gain, so its structure is the one to which the parallel start relaxed. In the rougher runs, an opposed order at −0.3 meV per Np has a gap in r²SCAN+rVV10 that is 0.07 eV wider than parallel spins'. The list leaves out further states, from +80 up.", "The ground state's band edges weren't searched for again with spin–orbit coupling, so its gap with that may be too wide."]}}